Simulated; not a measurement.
{"formula": "RhSb2", "space_group": "P2_1/c", "property": "point defect", "of": {"defect": "C on Sb's site", "site": ["Sb", "4e", 0.1552, 0.1378, 0.8252]}, "method": {"name": "HSE06 supercell at one k-point, with the atoms held where r²SCAN left them after a search in PBEsol, and corrected for its size", "program": "VASP 6.6.1, with our DFT code for the band gap and the permittivities, and pydefect 0.10.1 for the correction", "known_error": "Only two deep acceptors' levels were checked, which were 0.06 and 0.13 eV deeper than measured; those tests had no host whose gap r²SCAN closes."}, "notes": ["This method can miss carriers that trap themselves on low-spin Co in its oxides, so it may miss one on Rh here, and a shallow level may in truth be deep.", "Only the nearest neighbours are listed, so longer bonds may be left out.", "A shallow level's depth isn't the hybrid's own, since the model takes its mass and permittivity from the study in r²SCAN."], "caution": "Some of these results are doubtful; see the notes after them.", "values": {"host_band_gap_eV": 0.12, "stable_charges": [1, 0], "transition_levels": [{"charges": "+1/0", "above_valence_band_eV": 0.12, "below_conduction_band_eV": 0.0, "kind": "shallow donor"}]}, "structure": {"cell": {"a": 6.661, "b": 6.606, "c": 6.738, "beta": 116.21}, "sites": [["Rh", "4e", 0.2288, -0.0001, 0.2133], ["Sb", "4e", 0.1552, 0.1378, 0.8252], ["Sb", "4e", 0.349, 0.6357, 0.1274]], "relaxed_in": "r²SCAN", "starting_structure": "a measured one from the Crystallography Open Database"}, "ground_state": {"method": "r²SCAN", "program": "our DFT code", "energy_above_hull_meV_per_atom": 0, "magnetic_order": "none"}, "notes_on_the_results": {"notes": ["Charges from +1 to −1 were calculated, in a supercell of 48 atoms whose images lie 9.7 Å apart. There, at one mean-value k-point, away from Γ, VASP relaxed ten defect structures with PBEsol, and then, with r²SCAN, the best at each charge that the defect held. A relaxation stops, often at its first step in the second functional, once it is predicted to gain under 4 meV more in the first or 8 meV in the second, and that gain is counted. One that runs out of steps may have up to 50 meV left. The size correction (after Kumagai and Oba) uses a static permittivity of 32 to 35 by axis, from our DFT code's perturbation theory with r²SCAN. That functional gives this crystal a direct gap of only 0.18 eV, so the permittivity is a rough one, from a coarse k-mesh that avoids the points of high symmetry. Of two sites it is on the one that is lowest at a charge of −1, by 0.06 eV in PBEsol. Its other charges were started only there, and on another site its levels may differ.", "VASP then ran HSE06 on three of the defect's structures and on the perfect cell, with the atoms held. Those are the states that were stable in r²SCAN or might become so, and the hybrid hasn't tested any other charge. The valence-band top is the perfect cell's highest level, moved by r²SCAN's step from its k-point to the true top, and the gap of 0.1 eV is HSE06's by our DFT code. Spin–orbit coupling is left out, and may narrow that gap by up to a few tenths of an eV.", "As the Fermi level rises through the gap, the defect's charge goes from +1 to 0. (+1/0) is shallow: no deeper state of its electron was found, and a hydrogen-like model with a calculated band mass of 0.51 free-electron masses binds it by under 0.01 eV. No negative state was found to be stable in the gap (though the crossing (+1/−1) lies only 0.17 eV inside the conduction band).", "Counting from the valence-band top, the study from r²SCAN's energies, in the same gap, has (+1/0) shallow, under 0.01 eV from the conduction-band bottom by a hydrogen-like model.", "At a charge of +1, it has 3 Rh at 2.02 to 2.09 Å, where Sb had 3 Rh at 2.61 Å and 1 Sb at 2.87 Å (of which 1 Sb is now 3.68 Å away), and lies 0.6 Å off the site.", "The remaining notes are on the crystal's structure and ground state.", "In r²SCAN, a gap as narrow as this crystal's is often half the real one, or less."]}, "run_times": {"this_property": ["Our DFT code, r²SCAN single point, 2 runs (12 atoms): 11 s (32 k-points) and 26 s (144 k-points) on 4 vCPUs (AMD EPYC).", "Our DFT code, r²SCAN single point with band energies, 2 runs (12 atoms, 96 k-points): 9 s (bands at 56 k-points) and 18 s (bands at 155 k-points) on 16 vCPUs (AMD EPYC).", "Our DFT code, r²SCAN single point with band energies, 3 runs (12 atoms): from 13 s (72 k-points, bands at 4 k-points) to 20 s (96 k-points, bands at 20 k-points) on 4 vCPUs (AMD EPYC), summing to 51 s.", "Our DFT code, HSE06 single point with band energies, 3 runs (12 atoms, 64 k-points): from 4.1 min (bands at 5 k-points) to 5.5 min (bands at 7 k-points) on 16 vCPUs (AMD EPYC), summing to 14 min.", "Our DFT code, r²SCAN DFPT permittivity and Born charges with their ground state (12 atoms, 36 k-points): 4.1 min on 16 vCPUs (AMD EPYC).", "Our DFT code, r²SCAN DFPT Γ-point phonons with their ground state (12 atoms, 36 k-points): 15 min on 16 vCPUs (AMD EPYC).", "pydefect, finite-size charge corrections, 11 runs: 2 to 3 s each on 4 vCPUs, summing to 26 s.", "Its runs, timed or not, include those on the perfect crystal, and the semilocal search for the defect's structures."]}}